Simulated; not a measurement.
{"property": "core-level binding energies and their shifts (XPS)", "surface": "hydroxylated hexagonal La₂O₃(0001), with 10.0 OH per nm²", "species": "What this step leaves on the surface.", "step": "First ligand exchange, on hydroxylated hexagonal La₂O₃(0001), with 10.0 OH per nm²: HfCl₄ binds at O–H and loses Cl as HCl", "equation": "O–H* + HfCl₄ → O–HfCl₃* + HCl", "notation": "A star marks what is bound to the surface.", "molecules": ["HfCl₄, hafnium tetrachloride", "HCl, hydrogen chloride"], "structure_from": "r²SCAN+rVV10 in our DFT code relaxed it, after a search with a learned potential. In that functional the step's energy is -2.81 eV, where a negative one is downhill. That doesn't show that the step occurs, and the product may have lower forms.", "series": ["Core levels after a step on several surfaces: HfCl₄ binds at X–H and loses Cl as HCl, changing the surface", "Core levels after a step on hydroxylated hexagonal La₂O₃(0001), with 10.0 OH per nm²: MCl₄ binds at O–H and loses Cl as HCl, changing the central atom M", "Core levels after a step on hydroxylated hexagonal La₂O₃(0001), with 10.0 OH per nm²: HfL₄ binds at O–H and loses L as HL, changing the ligand L"], "slab": "The slab was cut from the bulk crystal, with 2 layers of five planes, of which the lowest is held. Water was split on it, at places that were sought with the learned potential PET-MAD and ranked in r²SCAN+rVV10. Its top layer is an oxyhydroxide, with one OH in twelve buried. Its back is bare and relaxed. Here its cell has 60 O, 36 La, 11 H, Hf and 3 Cl in all, on 1.20 nm², which makes 0.83 of the added species per nm². The ending has many forms. This is the lowest that a search found in this cell, and an adsorbate may bring about a lower one. The clean face is metastable, as a rearranged form of a slab of 108 atoms lies about 0.2 eV lower in r²SCAN+rVV10.", "definition": "A binding energy is the energy that takes one electron out of that atom's core shell, with the other electrons relaxed and the nuclei held, as in the main line of an X-ray photoelectron spectrum (XPS). It counts from the clean face's vacuum level, with the substrate's own lines held where they are on the clean face, as spectra are aligned in practice. A measured spectrum counts from the sample's Fermi level, and so lies several eV lower, so it's the distances between the lines here, the substrate's included, that compare with one. A shift is this line less the other, so that a positive one is a higher binding energy. Its initial-state part is the change in the depth of the shell's Kohn–Sham level without a hole, and its final-state part is the rest, which is negative where the hole is better screened. Satellites, multiplets and vibrations are left out.", "method": "Plane-wave PAW DFT in VASP 6.6.1, in r²SCAN, HSE06 and PBEsol, all on that one structure, with a cutoff of 450 eV, real-space projectors, Gaussian smearing of 0.05 eV, the Γ point, and the Coulomb kernel cut off across the vacuum. The PAW files are O, La, H, Hf_sv_GW and Cl_GW. Each energy is the difference of two self-consistent total energies, with and without the hole (ΔSCF). The hole is spherical and has no spin, and the rest of the core is frozen. The runs have no spin. The electron leaves the slab. Our own classical correction turns the thin slab, with a hole in every cell, into a thick solid with one hole. It treats the hole as a charge in a layered dielectric (after Komsa and Pasquarello, Phys. Rev. Lett. 110, 095505, 2013), whose permittivity is the slab's own answer to a field in r²SCAN. With a hole the bands' fillings are held, with few or no empty bands, so VASP's warnings of too few bands and of their order are expected. The energy is minimised until a step gains under 3 meV, or for at most 16 steps (twice, if those still gain over 30), in PBEsol from the ground state's orbitals, and then in each other functional from the last one's. That aims at the state which grows out of the ground state, though where the hole pulls an empty level down, electrons can drift into it. Charges are Bader's, from critic2, and count the hole's own. They're only a rough guide to a shift, since a hole makes its atom's basin swell, and the border between two atoms of one element moves easily. So a species' gain of Bader electrons overstates what the hole draws from the slab, most of all where its atom is bonded to the surface. A bond here is a distance within about 0.4 Å of the sum of two covalent radii.", "scale": "The calculation gives only differences, so each functional is made to match one measured line of each element, which no shift depends on: Hf 4f7/2 at 14.2 eV from the Fermi level in hafnium (as given by the X-Ray Data Booklet), with HSE06 made to match r²SCAN on HfCl4 gas instead; Cl 2p3/2 at 207.39 eV in HCl gas (as given by Beach, 1985); O 1s at 539.9 eV in H2O gas (as given by Ozaki et al., 2016). ", "known_errors": "Our lab check was on OH, water and small molecules on oxides, half of them on TiO₂. r²SCAN missed 14 measured shifts between two lines of one element in one sample by 0.30 eV on average, or 11% of their mean size (HSE06 by 0.31 eV and PBEsol by 0.29 eV), and by 1.1 at most, and had the right sign in 14 of the 14 of 0.2 eV or more. It missed 4 distances between lines of unlike elements by 0.34 eV on average, or 0.16% (HSE06 by 0.26 eV and PBEsol by 0.53 eV), and by 0.5 at most. That met our own marks. It had no case like this one, with such a species on this sort of substrate, so these values' errors may be larger. A transition metal's own line in a compound is less sure: r²SCAN missed 6 measured shifts of Ti, Cr, Fe and Co between gases by 0.45 eV on average, or 18% (HSE06 by 0.30 eV). The scale of Hf is set in a metallic crystal, and carries over to other materials less well. On such scales r²SCAN's binding energies of gases were off from measurements by -0.1 to +0.1 eV for Sn, -1.2 to -0.3 eV for Ti, -1.1 to -0.3 eV for Cr, +0.3 to +0.4 eV for Fe and +0.2 to +0.9 eV for Co (at most 0.3%), and no other element was tested. A distance between such a line and another element's has that error too, and shifts between like compounds should be surer. On the molecules by which we chose the PAW files, r²SCAN's shifts differed on average from those of all-electron PySCF, whose whole core relaxes, by 0.04 eV for Hf (2%; 3 molecules; 0.25 eV in the final-state part alone), 0.09 eV for Cl (3%; 7 molecules; 0.03 eV in the final-state part alone) and 0.03 eV for O (2%; 8 molecules; 0.05 eV in the final-state part alone). In tests on a few insulators and semiconductors, a line moved by 0.03 eV on average and 0.16 at most with the holes twice as far apart, at the same coverage (21 holes, in PBEsol); by 0.03 eV on average and 0.10 at most with a thicker slab (9 holes, in PBEsol); by 0.01 eV on average and 0.08 at most with a finer k-mesh (15 holes, in PBEsol); by 0.03 eV on average and 0.13 at most with a cutoff of 600 eV and exact projectors (9 holes, in r²SCAN). Between our thin slabs of one compound, the distance of the substrate's own lines from each other varies by up to about 0.4 eV (0.7 in SrTiO₃). No shift of a surface species from a free molecule was checked against measurements, and such a one also has the error of the face's vacuum level. The lines are for this coverage, and include the field of the species in the other cells. In three PBEsol tests outside metals, a quarter of the coverage moved a line by 0.14 to 0.37 eV, or 14 to 27% of the species' change to the vacuum level. A line also depends on its structure: bonds 0.02 Å shorter moved one molecule's Hf 4f by 0.22 eV.", "doubts_on_the_structure": ["Each line's atom is described by its bonds in the structure that was used."], "not_calculated": "La's line, which charge transfer splits in two.", "substrate": {"about": "Its own lines are of a hole on one atom near the clean slab's middle, which is only 6 Å under its outermost atoms, moved by their initial-state shifts to the mean of that element's atoms there.", "doubt": "The energy of the hole in O was slow to settle, so such a line, and the shifts from it, are less sure.", "binding_energy_eV": {"O 1s": {"r²SCAN": 532.08, "HSE06": 532.0, "PBEsol": 532.34}}, "standard_deviation_of_those_atoms'_levels_in_r²SCAN_eV": {"O": 0.11}, "electronic_permittivity_in_the_slab's_middle_in_r²SCAN": 4.2, "change_of_the_vacuum_level_from_the_clean_face's_in_r²SCAN_eV": 1.76}, "lines": [{"line": "Hf 4f7/2", "atom": "Hf1", "which_is": "Hf in Cl3Hf, bonded to 3 Cl, and to 3 O of the surface", "atoms_like_it_with_itself": 1, "bond_lengths_ang": {"Cl": [2.46, 2.49, 2.5], "surface O": [1.95, 2.11, 2.17]}, "height_over_the_clean_face's_outermost_heavy_atom_ang": 0.9, "doubt": "Its energy was slow to settle, as La₂O₃'s is without a hole too, and so is a little less sure.", "binding_energy_eV": {"r²SCAN": 20.24, "HSE06": 20.27, "PBEsol": 19.86}, "shifts": [{"from": "free HfCl4's Hf bonded to 4 Cl", "eV": {"r²SCAN": -4.03, "HSE06": -4.0, "PBEsol": -4.03}, "initial-state_part_in_r²SCAN_eV": -2.91, "final-state_part_in_r²SCAN_eV": -1.12}], "in_r²SCAN": {"bader_charge_without_and_with_the_hole_e": [2.52, 2.59], "species'_gain_of_bader_electrons_with_the_hole": 0.49, "correction_for_the_hole's_images_already_included_eV": 3.18}}, {"line": "Cl 2p3/2", "atom": "Cl2", "which_is": "Cl in Cl3Hf, bonded to Hf, and to La of the surface", "atoms_like_it_with_itself": 2, "bond_lengths_ang": {"Hf": [2.5], "surface La": [3.45]}, "hydrogen_bonds": ["accepted from O, 2.49 Å from the H", "accepted from O, 2.49 Å from the H"], "height_over_the_clean_face's_outermost_heavy_atom_ang": 1.6, "doubt": "Its energy was slow to settle, as La₂O₃'s is without a hole too, and so is a little less sure.", "binding_energy_eV": {"r²SCAN": 202.34, "HSE06": 202.35, "PBEsol": 202.33}, "shifts": [{"from": "free HfCl4's Cl bonded to Hf", "eV": {"r²SCAN": -3.79, "HSE06": -3.8, "PBEsol": -3.81}, "initial-state_part_in_r²SCAN_eV": -2.72, "final-state_part_in_r²SCAN_eV": -1.07}], "in_r²SCAN": {"bader_charge_without_and_with_the_hole_e": [-0.73, 0.03], "species'_gain_of_bader_electrons_with_the_hole": 0.2, "range_of_the_like_atoms'_initial-state_shifts_from_this_one_eV": [0.0, 0.17], "correction_for_the_hole's_images_already_included_eV": 3.26}}, {"line": "Cl 2p3/2", "atom": "Cl3", "which_is": "Cl in Cl3Hf, bonded to Hf", "atoms_like_it_with_itself": 1, "bond_lengths_ang": {"Hf": [2.46]}, "height_over_the_clean_face's_outermost_heavy_atom_ang": 2.7, "doubt": "Its energy was slow to settle, as La₂O₃'s is without a hole too, and so is a little less sure.", "binding_energy_eV": {"r²SCAN": 201.98, "HSE06": 201.99, "PBEsol": 201.98}, "shifts": [{"from": "free HfCl4's Cl bonded to Hf", "eV": {"r²SCAN": -4.15, "HSE06": -4.16, "PBEsol": -4.16}, "initial-state_part_in_r²SCAN_eV": -3.21, "final-state_part_in_r²SCAN_eV": -0.94}], "in_r²SCAN": {"bader_charge_without_and_with_the_hole_e": [-0.72, 0.06], "species'_gain_of_bader_electrons_with_the_hole": 0.21, "correction_for_the_hole's_images_already_included_eV": 3.43}}, {"line": "O 1s", "atom": "O4", "which_is": "surface O bonded to H and 2 La, and to Hf of the species", "atoms_like_it_with_itself": 2, "bond_lengths_ang": {"H": [0.97], "La": [2.53, 2.95], "species Hf": [2.11]}, "hydrogen_bonds": ["donated to O, 2.10 Å from the H"], "height_over_the_clean_face's_outermost_heavy_atom_ang": 0.1, "doubt": "Its energy was slow to settle, as La₂O₃'s is without a hole too, and so is a little less sure.", "binding_energy_eV": {"r²SCAN": 534.76, "HSE06": 534.73, "PBEsol": 534.74}, "shifts": [{"from": "the substrate's own line", "eV": {"r²SCAN": 2.68, "HSE06": 2.73, "PBEsol": 2.4}, "initial-state_part_in_r²SCAN_eV": 1.47, "final-state_part_in_r²SCAN_eV": 1.21}], "in_r²SCAN": {"bader_charge_without_and_with_the_hole_e": [-1.35, -0.84], "range_of_the_like_atoms'_initial-state_shifts_from_this_one_eV": [0.0, 0.33], "correction_for_the_hole's_images_already_included_eV": 3.09}}, {"line": "O 1s", "atom": "O5", "which_is": "surface O bonded to 3 La, and to Hf of the species", "atoms_like_it_with_itself": 1, "bond_lengths_ang": {"La": [2.49, 2.5, 2.59], "species Hf": [1.95]}, "height_over_the_clean_face's_outermost_heavy_atom_ang": -0.9, "doubt": "Its energy was slow to settle, as La₂O₃'s is without a hole too, and so is a little less sure.", "binding_energy_eV": {"r²SCAN": 533.1, "HSE06": 533.08, "PBEsol": 533.26}, "shifts": [{"from": "the substrate's own line", "eV": {"r²SCAN": 1.02, "HSE06": 1.07, "PBEsol": 0.92}, "initial-state_part_in_r²SCAN_eV": 0.66, "final-state_part_in_r²SCAN_eV": 0.36}], "in_r²SCAN": {"bader_charge_without_and_with_the_hole_e": [-1.3, -0.8], "correction_for_the_hole's_images_already_included_eV": 3.04}}], "agreement_of_the_functionals": {"shifts_whose_sign_they_agree_on": 5, "shifts_whose_sign_they_disagree_on": 0, "their_mean_span": "0.11 eV, or 3% of the shifts' mean size"}, "clean_face's_top_atoms'_binding_energies_in_r²SCAN_eV": ["O bonded to H and 2 La, 0.0 Å deep: 534.17", "O bonded to H and 3 La, 0.3 Å deep: 534.66", "O bonded to 4 La, 2.4 Å deep: 532.16", "O bonded to 6 La, 3.3 Å deep: 531.82", "O bonded to 5 La, 3.2 Å deep: 531.90"], "structure": {"about": "In Å, with z along the outward normal. The atoms with lines are numbered, and the rest of the species and the slab's nearest atoms follow.", "cell_ang": [[11.786, 0.0, 0.0], [-5.893, 10.207, 0.0], [0.0, 0.0, 25.0]], "atoms": ["Hf1 0.00 0.00 0.00", "Cl2 2.27 -0.78 0.67", "Cl3 -1.37 -0.90 1.83", "O4 -1.81 0.68 -0.84", "O5 0.58 0.32 -1.83", "Cl 0.55 2.35 0.61", "H -2.66 0.59 -0.38", "O -0.32 -1.96 -0.87", "La 2.49 -0.97 -2.77", "H 4.12 -2.09 -0.37", "H 3.91 0.44 -0.75", "La 0.44 2.69 -2.62", "H 0.42 4.71 -0.22", "La -1.51 -0.79 -2.88", "H -0.89 -2.44 -0.24", "H -1.61 3.46 -0.74", "O -4.63 1.03 -0.94", "H -3.38 -1.70 -0.30", "La -3.48 2.23 -2.72", "O -1.80 3.64 -1.67", "O 0.55 -1.71 -4.17", "O 2.35 1.04 -4.29", "O -1.28 1.58 -4.04", "O -3.56 -1.95 -1.22", "O 0.52 5.01 -1.13", "O 4.43 -2.22 -1.27", "O -3.62 -0.08 -3.48", "O 4.15 0.64 -1.67", "H -5.09 1.30 -0.14"]}, "run_times": ["the ground state of a slab in VASP, in PBEsol and then r²SCAN and then HSE06, with its answer to a field (111 atoms): 4,351 s on 16 vCPUs (AMD EPYC).", "a core hole of a slab in VASP, in PBEsol and then r²SCAN and then HSE06, 5 runs (111 atoms): 1,904 to 3,538 s each on 16 vCPUs (AMD EPYC, Intel Xeon)."]}